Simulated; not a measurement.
{"formula": "Fe15Ge", "space_group": "Cmmm", "property": "electric field gradients and quadrupole couplings", "method": {"name": "r²SCAN", "program": "dft", "known_error": "In our tests on 74 crystals, none a known magnet or with a U, 83 quadrupole couplings lay typically 10% from the measured ones, but small ones can be far off, and in four salts with nearly degenerate d orbitals Fe's Mössbauer splittings were mostly 1.6 to 3 times too large."}, "notes": ["The gradients are for atoms at rest. Vzz is the tensor's principal value of largest size. A coupling is the size of eQVzz/h, for the isotope's tabulated quadrupole moment Q (Stone, IAEA, INDC(NDS)-0833, 2021). A site's number counts its element's sites in the structure's order.", "The gradients are those of the magnetic state, whose order, uneven filling of the orbitals or slight distortion can give a site a gradient or an asymmetry that the structure's symmetry forbids. Where it makes a site's atoms differ, the largest is given. An NQR line leaves out the hyperfine field of that order, which would split it.", "The remaining notes are on the crystal's structure and ground state.", "r²SCAN can give a metal moments that are too large, or that the real one lacks, and can choose the wrong order."], "caution": "Some of these results are doubtful; see the notes after them.", "structure": {"cell": {"a": 5.768, "b": 8.107, "c": 8.082}, "sites": [["Fe", "2a", 0, 0, 0], ["Fe", "2b", 0.5, 0, 0], ["Fe", "2c", 0.5, 0, 0.5], ["Fe", "4e", 0.25, 0.25, 0], ["Fe", "4f", 0.25, 0.25, 0.5], ["Fe", "8n", 0, 0.2485, 0.2506], ["Fe", "8o", 0.2551, 0, 0.2469], ["Ge", "2d", 0, 0, 0.5]], "relaxed_in": "r²SCAN", "starting_structure": "a guess, made by putting other elements into another crystal's structure, and relaxing or resizing it with learned potentials"}, "values": {"sites": {"Fe1": {"Vzz_1e21_V_per_m2": 0.28, "asymmetry": 0.96}, "Fe2": {"Vzz_1e21_V_per_m2": 0.85, "asymmetry": 0.25}, "Fe3": {"Vzz_1e21_V_per_m2": 5.31, "asymmetry": 0.2}, "Fe4": {"Vzz_1e21_V_per_m2": 0.53, "asymmetry": 0.8}, "Fe5": {"Vzz_1e21_V_per_m2": 6.18, "asymmetry": 0.18}, "Fe6": {"Vzz_1e21_V_per_m2": 3.01, "asymmetry": 0.04}, "Fe7": {"Vzz_1e21_V_per_m2": 3.16, "asymmetry": 0.11}, "Ge": {"Vzz_1e21_V_per_m2": -1.12, "asymmetry": 0.33, "Vzz_axis": "along b", "isotope": "73Ge", "quadrupole_coupling_size_MHz": 5.3, "highest_NQR_line_MHz": 0.876}}}, "ground_state": {"method": "r²SCAN", "program": "dft", "energy_above_hull_meV_per_atom": 0, "magnetic_order": "ferromagnetic"}, "notes_on_the_results": {"notes": ["At Ge, a coarser mesh of k-points changes the gradient by 5%.", "By Löwdin's projections, Ge's p orbital along the axis of Vzz holds 1.16 electrons, and the two across it 1.16 each on average. These counts move charge from anions to cations, so they compare only between sites with like neighbours, and to about 0.03 electron. In our tests an imbalance of under 0.2 electron followed the gradient poorly.", "At Fe1, Fe2, Fe3, Fe4, Fe5, Fe6 and Fe7, a coarser mesh of k-points may change the gradient by up to a quarter, or by 0.04 × 10²¹ V/m² where it is small.", "Where the asymmetry is near 1, Vzz's sign and axis say little."]}, "run_times": {"this_property": ["r²SCAN single point with electric field gradients, 2 runs (16 atoms, spin-polarised): 64 s (500 k-points) and 1.9 min (968 k-points) on 16 vCPUs (AMD EPYC).", "r²SCAN single point (16 atoms, 1,152 k-points, spin-polarised): 2.8 min on 16 vCPUs (AMD EPYC).", "Together these used 93 vCPU-minutes."]}}